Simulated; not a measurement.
{"formula": "BaPdTe", "space_group": "I4_1md", "property": "point defect", "of": {"defect": "Se on Te's site"}, "method": {"name": "HSE06 supercell at one k-point, with the atoms held where r²SCAN+rVV10 left them after a search in PBEsol, and corrected for its size", "program": "VASP 6.6.1, with our DFT code for the band gap and the permittivities, and pydefect 0.10.1 for the correction"}, "notes": ["Charges from +2 to −2 were calculated, in a supercell of 54 atoms whose images lie 12.8 Å apart. There, at one mean-value k-point, away from Γ, VASP relaxed 15 defect structures with PBEsol, and then, with r²SCAN+rVV10, the best at each charge that the defect held. A relaxation stops, often at its first step in the second functional, once it is predicted to gain under 4 meV more in the first or 8 meV in the second, and that gain is counted. One that runs out of steps may have up to 50 meV left. The size correction (after Kumagai and Oba) uses a static permittivity of 16.5 to 17.1 by axis.", "An electron that might trap itself beside it wasn't sought. Only the nearest neighbours are listed, so longer bonds may be left out.", "The remaining notes are on the crystal's structure and ground state.", "Without spin–orbit coupling, a narrow gap in r²SCAN+rVV10 of a compound of Sb, Te, Hg or Tl can be too wide as well as too narrow."], "values": {"host_band_gap_eV": 1.07, "stable_charges": [0], "transition_levels": []}, "structure": {"cell": {"a": 4.625, "c": 16.292}, "sites": [["Ba", "4a", 0, 0, 0], ["Pd", "4a", 0, 0, 0.4178], ["Te", "4a", 0, 0, 0.584]], "relaxed_in": "r²SCAN+rVV10", "starting_structure": "a calculated one from the Alexandria database"}, "ground_state": {"method": "r²SCAN+rVV10", "program": "our DFT code", "energy_above_hull_meV_per_atom": 60, "magnetic_order": "none"}, "notes_on_the_results": {"notes": ["VASP then ran HSE06 on two of the defect's structures and on the perfect cell, with the atoms held. Those are the states that were stable in r²SCAN or might become so, and the hybrid hasn't tested any other charge. The valence-band top is the perfect cell's highest level, moved by r²SCAN's step from its k-point to the true top, and the gap of 1.1 eV is HSE06's by our DFT code. These values leave out spin–orbit coupling, which hardly changes the ground state's gap.", "The defect is neutral at every Fermi level, with no level found in the gap. No positive state was found to be stable in the gap. No negative state was found to be stable in the gap (though the crossing (0/−1) lies only 0.04 eV inside the conduction band).", "Counting from the valence-band top, the study from r²SCAN+rVV10's energies, in the same gap, has no level in the gap.", "At a charge of 0, it has 3 Pd at 2.59 to 2.63 Å, where Te had 3 Pd at 2.69 Å.", "The remaining notes are on the crystal's structure and ground state.", "Another structure of this formula, one from Alexandria in space group P6_3/mmc, lies 11 meV per atom below the crystal."], "on_the_method": {"known_error": "This sort of defect wasn't checked systematically, but donors' levels deeper than 0.1 eV were 0.3 eV from measured ones on average, and anion vacancies' 0.5 eV."}}, "run_times": {"this_property": ["Our DFT code, r²SCAN single point, 2 runs (6 atoms): 8 s (75 k-points) and 12 s (243 k-points) on 4 vCPUs (AMD EPYC).", "Our DFT code, r²SCAN single point with band energies, 3 runs (6 atoms, 147 k-points): from 10 s (bands at 9 k-points) to 23 s (bands at 87 k-points) on 4 vCPUs, summing to 43 s.", "Our DFT code, HSE06 single point with band energies (6 atoms, 147 k-points, bands at 5 k-points): 2.5 min on 16 vCPUs (AMD EPYC).", "Our DFT code, HSE06 single point (6 atoms, 147 k-points): 64 s on 16 vCPUs (Intel Xeon).", "Our DFT code, r²SCAN DFPT Γ-point phonons, permittivity and Born charges with their ground state (6 atoms, 243 k-points, further k-points of its own for the field's response): 82 s on 16 vCPUs (AMD EPYC).", "pydefect, finite-size charge corrections, 14 runs: 2 to 3 s each on 4 vCPUs, summing to 29 s.", "Its runs, timed or not, include those on the perfect crystal, and the semilocal search for the defect's structures."]}}